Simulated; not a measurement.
{"series": "Oxygen vacancies in amorphous In–Ga–Zn oxides with Ga:Zn = 1:3", "what_changes": "In's share of the cations, and the rate of cooling where the members' names differ in it", "about": "These values are gathered from the members' own records, and the series may have further members that aren't given here. A pair of members is compared in the methods that have both. The methods disagree on it if two put it in opposite orders, each by more than any stated margin, and it's otherwise too close to tell if one is within that margin. Signs are counted likewise. A percentage is null where the mean size is within the margin. Agreement between methods doesn't show that they're right.", "quantities": [{"quantity": "the share of sites that aren't at charge +2 with the Fermi level at the conduction edge, before any hop, in %", "methods_and_checks": ["Plane-wave PAW DFT, in periodic amorphous cells of about 72 metal atoms that a learned potential quenched and r²SCAN relaxed. r²SCAN found the structures, and the hybrids are single points there. DD-PBE0 has 1/ε∞ of exact exchange, and HISS is a double range-separated hybrid. \"HSE06, relaxed\" is no single point, but has each structure converged again in HSE06. At each charge DFT relaxed starting structures about the site, and for a full shell that stayed there a learned potential proposed more. The lowest form at the site was taken, which needn't be the lowest in the cell. Where hops were searched, it then settled, step by step, into any lower minimum that it reaches with its electrons kept, either over less than 0.2 eV or, if that minimum is no hop away, by a way no higher than its lowest hop. Values are for the settled form unless they say otherwise. A vacancy lies at that O site of the perfect film which is left over when all O are matched to those by the least movement, so it can move while trapped electrons stay on some of the same metals. An ionised one often settles at another site, and its main level then includes that move. Annealing, which wasn't done, would let an ionised one find lower sites and the glass close up further about it, and so raise its levels. A formation energy has the Fermi level at the conduction edge, counts O from ½O₂ and H from ½H₂ at rest, and has Kumagai and Oba's correction for a charge's images. A level (q/q′) is the Fermi level at which those charges tie. Levels are counted from the same method's conduction edge in the perfect cell, with its atoms at rest, so a negative one is in the gap and a positive one in the band. A site that traps nothing in r²SCAN counts as a donor in the hybrids too, in which no search was made. From each method's conduction edge, 29 levels lay on average 0.57 eV higher in r²SCAN than in the RPA with G₀W₀'s edge, and 0.40 higher in HSE06 (19 and 14% of G₀W₀'s gap). DD-PBE0's and HISS's differed from the RPA's by 2 and 5% of it (root mean squares), though their gaps are 17% wider. In a larger sample r²SCAN's offset from the RPA was about 60% greater in Ga₂O₃ than in In-rich films, and HSE06's 35% (from seven and eight levels), so both probably understate a fall in levels with Ga. Shallow forms may ionise in a larger cell, and are commonest in films with little Ga. We found no measured thermodynamic level or formation energy of this defect in an amorphous film, so those and their trends with composition are unchecked. In crystalline ZnO, each method makes the vacancy deep, with no stable +1 charge, as is observed. Its filled level's depth there was 32% (1.0 eV) less than its absorption peak's energy in HSE06, which misses our bar of 0.8 eV, and 9 to 11% less in DD-PBE0 and HISS. With no bar set, 53 neutral vacancies' filled levels in amorphous InGaZnO₄ were compared with the mean optical depths of states in two sorts of transistor, which were put down to vacancies only by comparison with DFT. On average HSE06's were 17 and 31% too shallow, DD-PBE0's 36 and 13% too deep, and HISS's within 15%. HSE06's gap of amorphous InGaZnO₄ is 21% under measured ones, and DD-PBE0's and HISS's are 8 to 9% over."], "members": [{"member": "In:Ga:Zn = 2:1:3, cooled at 10 K/ps", "note": "Of 28 sites.", "r²SCAN": 7.0, "HSE06": 21.0, "DD-PBE0": 50.0, "HISS": 43.0}, {"member": "In:Ga:Zn = 5:1:3, cooled at 10 K/ps", "note": "Of 24 sites.", "r²SCAN": 0.0, "HSE06": 4.0, "DD-PBE0": 39.0, "HISS": 43.0}], "agreement": {"margin": 14.0, "all methods": {"on_each_member's_sign": {"agree": 0, "disagree": 0, "too_close_to_tell": 2}, "on_each_pair's_order": {"agree": 0, "disagree": 0, "too_close_to_tell": 1}}, "HSE06 against r²SCAN": {"on_each_member's_sign": {"agree": 0, "disagree": 0, "too_close_to_tell": 2}, "on_each_pair's_order": {"agree": 0, "disagree": 0, "too_close_to_tell": 1}, "mean_difference": 9.0, "mean_absolute_difference_as_percent_of_the_mean_size": null, "mean_absolute_difference_in_changes_between_members_as_percent_of_their_mean_size": null}, "DD-PBE0 against r²SCAN": {"on_each_member's_sign": {"agree": 0, "disagree": 0, "too_close_to_tell": 2}, "on_each_pair's_order": {"agree": 0, "disagree": 0, "too_close_to_tell": 1}, "mean_difference": 41.0, "mean_absolute_difference_as_percent_of_the_mean_size": null, "mean_absolute_difference_in_changes_between_members_as_percent_of_their_mean_size": null}, "HISS against r²SCAN": {"on_each_member's_sign": {"agree": 0, "disagree": 0, "too_close_to_tell": 2}, "on_each_pair's_order": {"agree": 0, "disagree": 0, "too_close_to_tell": 1}, "mean_difference": 39.5, "mean_absolute_difference_as_percent_of_the_mean_size": null, "mean_absolute_difference_in_changes_between_members_as_percent_of_their_mean_size": null}}}, {"quantity": "the mean over sites of the level (+2/0) from the conduction edge, in eV", "methods_and_checks": ["Plane-wave PAW DFT, in periodic amorphous cells of about 72 metal atoms that a learned potential quenched and r²SCAN relaxed. r²SCAN found the structures, and the hybrids are single points there. DD-PBE0 has 1/ε∞ of exact exchange, and HISS is a double range-separated hybrid. \"HSE06, relaxed\" is no single point, but has each structure converged again in HSE06. At each charge DFT relaxed starting structures about the site, and for a full shell that stayed there a learned potential proposed more. The lowest form at the site was taken, which needn't be the lowest in the cell. Where hops were searched, it then settled, step by step, into any lower minimum that it reaches with its electrons kept, either over less than 0.2 eV or, if that minimum is no hop away, by a way no higher than its lowest hop. Values are for the settled form unless they say otherwise. A vacancy lies at that O site of the perfect film which is left over when all O are matched to those by the least movement, so it can move while trapped electrons stay on some of the same metals. An ionised one often settles at another site, and its main level then includes that move. Annealing, which wasn't done, would let an ionised one find lower sites and the glass close up further about it, and so raise its levels. A formation energy has the Fermi level at the conduction edge, counts O from ½O₂ and H from ½H₂ at rest, and has Kumagai and Oba's correction for a charge's images. A level (q/q′) is the Fermi level at which those charges tie. Levels are counted from the same method's conduction edge in the perfect cell, with its atoms at rest, so a negative one is in the gap and a positive one in the band. A site that has no such form, as one that traps nothing, has no value. Two sites of a cell that give the same values, as where they lead to one form, count once. The methods share their sites, so they can agree on a difference that is only the sites' scatter, and the margin is only about one standard error of a difference. From each method's conduction edge, 29 levels lay on average 0.57 eV higher in r²SCAN than in the RPA with G₀W₀'s edge, and 0.40 higher in HSE06 (19 and 14% of G₀W₀'s gap). DD-PBE0's and HISS's differed from the RPA's by 2 and 5% of it (root mean squares), though their gaps are 17% wider. In a larger sample r²SCAN's offset from the RPA was about 60% greater in Ga₂O₃ than in In-rich films, and HSE06's 35% (from seven and eight levels), so both probably understate a fall in levels with Ga. Shallow forms may ionise in a larger cell, and are commonest in films with little Ga. We found no measured thermodynamic level or formation energy of this defect in an amorphous film, so those and their trends with composition are unchecked. In crystalline ZnO, each method makes the vacancy deep, with no stable +1 charge, as is observed. Its filled level's depth there was 32% (1.0 eV) less than its absorption peak's energy in HSE06, which misses our bar of 0.8 eV, and 9 to 11% less in DD-PBE0 and HISS. With no bar set, 53 neutral vacancies' filled levels in amorphous InGaZnO₄ were compared with the mean optical depths of states in two sorts of transistor, which were put down to vacancies only by comparison with DFT. On average HSE06's were 17 and 31% too shallow, DD-PBE0's 36 and 13% too deep, and HISS's within 15%. HSE06's gap of amorphous InGaZnO₄ is 21% under measured ones, and DD-PBE0's and HISS's are 8 to 9% over."], "members": [{"member": "In:Ga:Zn = 2:1:3, cooled at 10 K/ps", "note": "Over 27 of 28 sites, with a standard error of about 0.08. It leaves out the 1 at which r²SCAN traps nothing, and so is probably too deep for the film as a whole. At 7 of those 27 sites it rests on a form that is shallow in r²SCAN, with a filled level over the conduction edge or within 0.3 eV of it, and half or more of such forms ionised in a larger cell.", "r²SCAN": 0.51, "HSE06": 0.32, "DD-PBE0": -0.02, "HISS": 0.02, "HSE06, relaxed": 0.28}, {"member": "In:Ga:Zn = 5:1:3, cooled at 10 K/ps", "note": "Over 17 of 24 sites, with a standard error of about 0.07. It leaves out the 2 at which r²SCAN traps nothing, and so is probably too deep for the film as a whole. At 4 of those 17 sites it rests on a form that is shallow in r²SCAN, with a filled level over the conduction edge or within 0.3 eV of it, and half or more of such forms ionised in a larger cell.", "r²SCAN": 0.58, "HSE06": 0.39, "DD-PBE0": 0.08, "HISS": 0.08, "HSE06, relaxed": 0.35}], "agreement": {"margin": 0.11, "all methods": {"on_each_member's_sign": {"agree": 0, "disagree": 0, "too_close_to_tell": 2}, "on_each_pair's_order": {"agree": 0, "disagree": 0, "too_close_to_tell": 1}}, "HSE06 against r²SCAN": {"on_each_member's_sign": {"agree": 2, "disagree": 0}, "on_each_pair's_order": {"agree": 0, "disagree": 0, "too_close_to_tell": 1}, "mean_difference": -0.19, "mean_absolute_difference_as_percent_of_the_mean_size": 34.9, "mean_absolute_difference_in_changes_between_members_as_percent_of_their_mean_size": null}, "DD-PBE0 against r²SCAN": {"on_each_member's_sign": {"agree": 0, "disagree": 0, "too_close_to_tell": 2}, "on_each_pair's_order": {"agree": 0, "disagree": 0, "too_close_to_tell": 1}, "mean_difference": -0.515, "mean_absolute_difference_as_percent_of_the_mean_size": 94.5, "mean_absolute_difference_in_changes_between_members_as_percent_of_their_mean_size": null}, "HISS against r²SCAN": {"on_each_member's_sign": {"agree": 0, "disagree": 0, "too_close_to_tell": 2}, "on_each_pair's_order": {"agree": 0, "disagree": 0, "too_close_to_tell": 1}, "mean_difference": -0.495, "mean_absolute_difference_as_percent_of_the_mean_size": 90.8, "mean_absolute_difference_in_changes_between_members_as_percent_of_their_mean_size": null}, "HSE06, relaxed against r²SCAN": {"on_each_member's_sign": {"agree": 2, "disagree": 0}, "on_each_pair's_order": {"agree": 0, "disagree": 0, "too_close_to_tell": 1}, "mean_difference": -0.23, "mean_absolute_difference_as_percent_of_the_mean_size": 42.2, "mean_absolute_difference_in_changes_between_members_as_percent_of_their_mean_size": null}}}, {"quantity": "the mean over sites of the level (+2/0) from the conduction edge once each charge has made the most downhill of its lowest few hops, if any, in eV", "methods_and_checks": ["Plane-wave PAW DFT, in periodic amorphous cells of about 72 metal atoms that a learned potential quenched and r²SCAN relaxed. r²SCAN found the structures, and the hybrids are single points there. DD-PBE0 has 1/ε∞ of exact exchange, and HISS is a double range-separated hybrid. \"HSE06, relaxed\" is no single point, but has each structure converged again in HSE06. At each charge DFT relaxed starting structures about the site, and for a full shell that stayed there a learned potential proposed more. The lowest form at the site was taken, which needn't be the lowest in the cell. Where hops were searched, it then settled, step by step, into any lower minimum that it reaches with its electrons kept, either over less than 0.2 eV or, if that minimum is no hop away, by a way no higher than its lowest hop. Values are for the settled form unless they say otherwise. A vacancy lies at that O site of the perfect film which is left over when all O are matched to those by the least movement, so it can move while trapped electrons stay on some of the same metals. An ionised one often settles at another site, and its main level then includes that move. Annealing, which wasn't done, would let an ionised one find lower sites and the glass close up further about it, and so raise its levels. A formation energy has the Fermi level at the conduction edge, counts O from ½O₂ and H from ½H₂ at rest, and has Kumagai and Oba's correction for a charge's images. A level (q/q′) is the Fermi level at which those charges tie. Levels are counted from the same method's conduction edge in the perfect cell, with its atoms at rest, so a negative one is in the gap and a positive one in the band. A site that has no such form, as one that traps nothing, has no value. Two sites of a cell that give the same values, as where they lead to one form, count once. The methods share their sites, so they can agree on a difference that is only the sites' scatter, and the margin is only about one standard error of a difference. From each method's conduction edge, 29 levels lay on average 0.57 eV higher in r²SCAN than in the RPA with G₀W₀'s edge, and 0.40 higher in HSE06 (19 and 14% of G₀W₀'s gap). DD-PBE0's and HISS's differed from the RPA's by 2 and 5% of it (root mean squares), though their gaps are 17% wider. In a larger sample r²SCAN's offset from the RPA was about 60% greater in Ga₂O₃ than in In-rich films, and HSE06's 35% (from seven and eight levels), so both probably understate a fall in levels with Ga. Shallow forms may ionise in a larger cell, and are commonest in films with little Ga. We found no measured thermodynamic level or formation energy of this defect in an amorphous film, so those and their trends with composition are unchecked. In crystalline ZnO, each method makes the vacancy deep, with no stable +1 charge, as is observed. Its filled level's depth there was 32% (1.0 eV) less than its absorption peak's energy in HSE06, which misses our bar of 0.8 eV, and 9 to 11% less in DD-PBE0 and HISS. With no bar set, 53 neutral vacancies' filled levels in amorphous InGaZnO₄ were compared with the mean optical depths of states in two sorts of transistor, which were put down to vacancies only by comparison with DFT. On average HSE06's were 17 and 31% too shallow, DD-PBE0's 36 and 13% too deep, and HISS's within 15%. HSE06's gap of amorphous InGaZnO₄ is 21% under measured ones, and DD-PBE0's and HISS's are 8 to 9% over."], "members": [{"member": "In:Ga:Zn = 2:1:3, cooled at 10 K/ps", "note": "Over 26 of 28 sites, with a standard error of about 0.06. It leaves out the 1 at which r²SCAN traps nothing, and so is probably too deep for the film as a whole. At 6 of those 26 sites it rests on a form that is shallow in r²SCAN, with a filled level over the conduction edge or within 0.3 eV of it, and half or more of such forms ionised in a larger cell.", "r²SCAN": 0.72, "HSE06": 0.54, "DD-PBE0": 0.21, "HISS": 0.27, "HSE06, relaxed": 0.5}, {"member": "In:Ga:Zn = 5:1:3, cooled at 10 K/ps", "note": "Over 21 of 24 sites, with a standard error of about 0.06. It leaves out the 2 at which r²SCAN traps nothing, and so is probably too deep for the film as a whole. At 5 of those 21 sites it rests on a form that is shallow in r²SCAN, with a filled level over the conduction edge or within 0.3 eV of it, and half or more of such forms ionised in a larger cell.", "r²SCAN": 0.82, "HSE06": 0.64, "DD-PBE0": 0.33, "HISS": 0.34}], "agreement": {"margin": 0.08, "all methods": {"on_each_member's_sign": {"agree": 2, "disagree": 0}, "on_each_pair's_order": {"agree": 0, "disagree": 0, "too_close_to_tell": 1}}, "HSE06 against r²SCAN": {"on_each_member's_sign": {"agree": 2, "disagree": 0}, "on_each_pair's_order": {"agree": 1, "disagree": 0}, "mean_difference": -0.18, "mean_absolute_difference_as_percent_of_the_mean_size": 23.4, "mean_absolute_difference_in_changes_between_members_as_percent_of_their_mean_size": 0.0}, "DD-PBE0 against r²SCAN": {"on_each_member's_sign": {"agree": 2, "disagree": 0}, "on_each_pair's_order": {"agree": 1, "disagree": 0}, "mean_difference": -0.5, "mean_absolute_difference_as_percent_of_the_mean_size": 64.9, "mean_absolute_difference_in_changes_between_members_as_percent_of_their_mean_size": 20.0}, "HISS against r²SCAN": {"on_each_member's_sign": {"agree": 2, "disagree": 0}, "on_each_pair's_order": {"agree": 0, "disagree": 0, "too_close_to_tell": 1}, "mean_difference": -0.465, "mean_absolute_difference_as_percent_of_the_mean_size": 60.4, "mean_absolute_difference_in_changes_between_members_as_percent_of_their_mean_size": 30.0}}}, {"quantity": "the mean over sites of the level (+2/0) from the conduction edge with both charges at the chosen site, before any settling elsewhere, in eV", "methods_and_checks": ["Plane-wave PAW DFT, in periodic amorphous cells of about 72 metal atoms that a learned potential quenched and r²SCAN relaxed. r²SCAN found the structures, and the hybrids are single points there. DD-PBE0 has 1/ε∞ of exact exchange, and HISS is a double range-separated hybrid. \"HSE06, relaxed\" is no single point, but has each structure converged again in HSE06. At each charge DFT relaxed starting structures about the site, and for a full shell that stayed there a learned potential proposed more. The lowest form at the site was taken, which needn't be the lowest in the cell. Where hops were searched, it then settled, step by step, into any lower minimum that it reaches with its electrons kept, either over less than 0.2 eV or, if that minimum is no hop away, by a way no higher than its lowest hop. Values are for the settled form unless they say otherwise. A vacancy lies at that O site of the perfect film which is left over when all O are matched to those by the least movement, so it can move while trapped electrons stay on some of the same metals. An ionised one often settles at another site, and its main level then includes that move. Annealing, which wasn't done, would let an ionised one find lower sites and the glass close up further about it, and so raise its levels. A formation energy has the Fermi level at the conduction edge, counts O from ½O₂ and H from ½H₂ at rest, and has Kumagai and Oba's correction for a charge's images. A level (q/q′) is the Fermi level at which those charges tie. Levels are counted from the same method's conduction edge in the perfect cell, with its atoms at rest, so a negative one is in the gap and a positive one in the band. A site that has no such form, as one that traps nothing, has no value. Two sites of a cell that give the same values, as where they lead to one form, count once. The methods share their sites, so they can agree on a difference that is only the sites' scatter, and the margin is only about one standard error of a difference. From each method's conduction edge, 29 levels lay on average 0.57 eV higher in r²SCAN than in the RPA with G₀W₀'s edge, and 0.40 higher in HSE06 (19 and 14% of G₀W₀'s gap). DD-PBE0's and HISS's differed from the RPA's by 2 and 5% of it (root mean squares), though their gaps are 17% wider. In a larger sample r²SCAN's offset from the RPA was about 60% greater in Ga₂O₃ than in In-rich films, and HSE06's 35% (from seven and eight levels), so both probably understate a fall in levels with Ga. Shallow forms may ionise in a larger cell, and are commonest in films with little Ga. We found no measured thermodynamic level or formation energy of this defect in an amorphous film, so those and their trends with composition are unchecked. In crystalline ZnO, each method makes the vacancy deep, with no stable +1 charge, as is observed. Its filled level's depth there was 32% (1.0 eV) less than its absorption peak's energy in HSE06, which misses our bar of 0.8 eV, and 9 to 11% less in DD-PBE0 and HISS. With no bar set, 53 neutral vacancies' filled levels in amorphous InGaZnO₄ were compared with the mean optical depths of states in two sorts of transistor, which were put down to vacancies only by comparison with DFT. On average HSE06's were 17 and 31% too shallow, DD-PBE0's 36 and 13% too deep, and HISS's within 15%. HSE06's gap of amorphous InGaZnO₄ is 21% under measured ones, and DD-PBE0's and HISS's are 8 to 9% over."], "members": [{"member": "In:Ga:Zn = 2:1:3, cooled at 10 K/ps", "note": "Over 25 of 28 sites, with a standard error of about 0.06. It leaves out the 1 at which r²SCAN traps nothing, and so is probably too deep for the film as a whole. At 6 of those 25 sites it rests on a form that is shallow in r²SCAN, with a filled level over the conduction edge or within 0.3 eV of it, and half or more of such forms ionised in a larger cell.", "r²SCAN": 0.25, "HSE06": 0.05, "DD-PBE0": -0.28, "HISS": -0.24, "HSE06, relaxed": 0.02}, {"member": "In:Ga:Zn = 5:1:3, cooled at 10 K/ps", "note": "Over 19 of 24 sites, with a standard error of about 0.06. It leaves out the 2 at which r²SCAN traps nothing, and so is probably too deep for the film as a whole. At 5 of those 19 sites it rests on a form that is shallow in r²SCAN, with a filled level over the conduction edge or within 0.3 eV of it, and half or more of such forms ionised in a larger cell.", "r²SCAN": 0.41, "HSE06": 0.22, "DD-PBE0": -0.1, "HISS": -0.1}], "agreement": {"margin": 0.09, "all methods": {"on_each_member's_sign": {"agree": 0, "disagree": 2}, "on_each_pair's_order": {"agree": 1, "disagree": 0}}, "HSE06 against r²SCAN": {"on_each_member's_sign": {"agree": 1, "disagree": 0, "too_close_to_tell": 1}, "on_each_pair's_order": {"agree": 1, "disagree": 0}, "mean_difference": -0.195, "mean_absolute_difference_as_percent_of_the_mean_size": 59.1, "mean_absolute_difference_in_changes_between_members_as_percent_of_their_mean_size": 6.3}, "DD-PBE0 against r²SCAN": {"on_each_member's_sign": {"agree": 0, "disagree": 2}, "on_each_pair's_order": {"agree": 1, "disagree": 0}, "mean_difference": -0.52, "mean_absolute_difference_as_percent_of_the_mean_size": 157.6, "mean_absolute_difference_in_changes_between_members_as_percent_of_their_mean_size": 12.5}, "HISS against r²SCAN": {"on_each_member's_sign": {"agree": 0, "disagree": 2}, "on_each_pair's_order": {"agree": 1, "disagree": 0}, "mean_difference": -0.5, "mean_absolute_difference_as_percent_of_the_mean_size": 151.5, "mean_absolute_difference_in_changes_between_members_as_percent_of_their_mean_size": 12.5}}}, {"quantity": "the mean over sites of the formation energy at charge +2, in eV", "methods_and_checks": ["Plane-wave PAW DFT, in periodic amorphous cells of about 72 metal atoms that a learned potential quenched and r²SCAN relaxed. r²SCAN found the structures, and the hybrids are single points there. DD-PBE0 has 1/ε∞ of exact exchange, and HISS is a double range-separated hybrid. \"HSE06, relaxed\" is no single point, but has each structure converged again in HSE06. At each charge DFT relaxed starting structures about the site, and for a full shell that stayed there a learned potential proposed more. The lowest form at the site was taken, which needn't be the lowest in the cell. Where hops were searched, it then settled, step by step, into any lower minimum that it reaches with its electrons kept, either over less than 0.2 eV or, if that minimum is no hop away, by a way no higher than its lowest hop. Values are for the settled form unless they say otherwise. A vacancy lies at that O site of the perfect film which is left over when all O are matched to those by the least movement, so it can move while trapped electrons stay on some of the same metals. An ionised one often settles at another site, and its main level then includes that move. Annealing, which wasn't done, would let an ionised one find lower sites and the glass close up further about it, and so raise its levels. A formation energy has the Fermi level at the conduction edge, counts O from ½O₂ and H from ½H₂ at rest, and has Kumagai and Oba's correction for a charge's images. A level (q/q′) is the Fermi level at which those charges tie. Levels are counted from the same method's conduction edge in the perfect cell, with its atoms at rest, so a negative one is in the gap and a positive one in the band. A site that has no such form, as one that traps nothing, has no value. Two sites of a cell that give the same values, as where they lead to one form, count once. The methods share their sites, so they can agree on a difference that is only the sites' scatter, and the margin is only about one standard error of a difference. From each method's conduction edge, 29 levels lay on average 0.57 eV higher in r²SCAN than in the RPA with G₀W₀'s edge, and 0.40 higher in HSE06 (19 and 14% of G₀W₀'s gap). DD-PBE0's and HISS's differed from the RPA's by 2 and 5% of it (root mean squares), though their gaps are 17% wider. In a larger sample r²SCAN's offset from the RPA was about 60% greater in Ga₂O₃ than in In-rich films, and HSE06's 35% (from seven and eight levels), so both probably understate a fall in levels with Ga. Shallow forms may ionise in a larger cell, and are commonest in films with little Ga. We found no measured thermodynamic level or formation energy of this defect in an amorphous film, so those and their trends with composition are unchecked. In crystalline ZnO, each method makes the vacancy deep, with no stable +1 charge, as is observed. Its filled level's depth there was 32% (1.0 eV) less than its absorption peak's energy in HSE06, which misses our bar of 0.8 eV, and 9 to 11% less in DD-PBE0 and HISS. With no bar set, 53 neutral vacancies' filled levels in amorphous InGaZnO₄ were compared with the mean optical depths of states in two sorts of transistor, which were put down to vacancies only by comparison with DFT. On average HSE06's were 17 and 31% too shallow, DD-PBE0's 36 and 13% too deep, and HISS's within 15%. HSE06's gap of amorphous InGaZnO₄ is 21% under measured ones, and DD-PBE0's and HISS's are 8 to 9% over."], "members": [{"member": "In:Ga:Zn = 2:1:3, cooled at 10 K/ps", "note": "Over 27 of 28 sites, with a standard error of about 0.15.", "r²SCAN": 2.63, "HSE06": 2.8, "DD-PBE0": 3.51, "HISS": 3.84, "HSE06, relaxed": 2.86}, {"member": "In:Ga:Zn = 5:1:3, cooled at 10 K/ps", "note": "Over 23 of 24 sites, with a standard error of about 0.13.", "r²SCAN": 2.32, "HSE06": 2.46, "DD-PBE0": 3.13, "HISS": 3.54, "HSE06, relaxed": 2.54}], "agreement": {"margin": 0.21, "all methods": {"on_each_member's_sign": {"agree": 2, "disagree": 0}, "on_each_pair's_order": {"agree": 1, "disagree": 0}}, "HSE06 against r²SCAN": {"on_each_member's_sign": {"agree": 2, "disagree": 0}, "on_each_pair's_order": {"agree": 1, "disagree": 0}, "mean_difference": 0.155, "mean_absolute_difference_as_percent_of_the_mean_size": 6.3, "mean_absolute_difference_in_changes_between_members_as_percent_of_their_mean_size": 9.7}, "DD-PBE0 against r²SCAN": {"on_each_member's_sign": {"agree": 2, "disagree": 0}, "on_each_pair's_order": {"agree": 1, "disagree": 0}, "mean_difference": 0.845, "mean_absolute_difference_as_percent_of_the_mean_size": 34.1, "mean_absolute_difference_in_changes_between_members_as_percent_of_their_mean_size": 22.6}, "HISS against r²SCAN": {"on_each_member's_sign": {"agree": 2, "disagree": 0}, "on_each_pair's_order": {"agree": 1, "disagree": 0}, "mean_difference": 1.22, "mean_absolute_difference_as_percent_of_the_mean_size": 49.1, "mean_absolute_difference_in_changes_between_members_as_percent_of_their_mean_size": 3.2}, "HSE06, relaxed against r²SCAN": {"on_each_member's_sign": {"agree": 2, "disagree": 0}, "on_each_pair's_order": {"agree": 1, "disagree": 0}, "mean_difference": 0.225, "mean_absolute_difference_as_percent_of_the_mean_size": 9.1, "mean_absolute_difference_in_changes_between_members_as_percent_of_their_mean_size": 3.2}}}, {"quantity": "the mean over sites of the formation energy at charge 0, in eV", "methods_and_checks": ["Plane-wave PAW DFT, in periodic amorphous cells of about 72 metal atoms that a learned potential quenched and r²SCAN relaxed. r²SCAN found the structures, and the hybrids are single points there. DD-PBE0 has 1/ε∞ of exact exchange, and HISS is a double range-separated hybrid. \"HSE06, relaxed\" is no single point, but has each structure converged again in HSE06. At each charge DFT relaxed starting structures about the site, and for a full shell that stayed there a learned potential proposed more. The lowest form at the site was taken, which needn't be the lowest in the cell. Where hops were searched, it then settled, step by step, into any lower minimum that it reaches with its electrons kept, either over less than 0.2 eV or, if that minimum is no hop away, by a way no higher than its lowest hop. Values are for the settled form unless they say otherwise. A vacancy lies at that O site of the perfect film which is left over when all O are matched to those by the least movement, so it can move while trapped electrons stay on some of the same metals. An ionised one often settles at another site, and its main level then includes that move. Annealing, which wasn't done, would let an ionised one find lower sites and the glass close up further about it, and so raise its levels. A formation energy has the Fermi level at the conduction edge, counts O from ½O₂ and H from ½H₂ at rest, and has Kumagai and Oba's correction for a charge's images. A level (q/q′) is the Fermi level at which those charges tie. Levels are counted from the same method's conduction edge in the perfect cell, with its atoms at rest, so a negative one is in the gap and a positive one in the band. A site that has no such form, as one that traps nothing, has no value. Two sites of a cell that give the same values, as where they lead to one form, count once. The methods share their sites, so they can agree on a difference that is only the sites' scatter, and the margin is only about one standard error of a difference. From each method's conduction edge, 29 levels lay on average 0.57 eV higher in r²SCAN than in the RPA with G₀W₀'s edge, and 0.40 higher in HSE06 (19 and 14% of G₀W₀'s gap). DD-PBE0's and HISS's differed from the RPA's by 2 and 5% of it (root mean squares), though their gaps are 17% wider. In a larger sample r²SCAN's offset from the RPA was about 60% greater in Ga₂O₃ than in In-rich films, and HSE06's 35% (from seven and eight levels), so both probably understate a fall in levels with Ga. Shallow forms may ionise in a larger cell, and are commonest in films with little Ga. We found no measured thermodynamic level or formation energy of this defect in an amorphous film, so those and their trends with composition are unchecked. In crystalline ZnO, each method makes the vacancy deep, with no stable +1 charge, as is observed. Its filled level's depth there was 32% (1.0 eV) less than its absorption peak's energy in HSE06, which misses our bar of 0.8 eV, and 9 to 11% less in DD-PBE0 and HISS. With no bar set, 53 neutral vacancies' filled levels in amorphous InGaZnO₄ were compared with the mean optical depths of states in two sorts of transistor, which were put down to vacancies only by comparison with DFT. On average HSE06's were 17 and 31% too shallow, DD-PBE0's 36 and 13% too deep, and HISS's within 15%. HSE06's gap of amorphous InGaZnO₄ is 21% under measured ones, and DD-PBE0's and HISS's are 8 to 9% over."], "members": [{"member": "In:Ga:Zn = 2:1:3, cooled at 10 K/ps", "note": "Over 27 of 28 sites, with a standard error of about 0.08. At 7 of those 27 sites it rests on a form that is shallow in r²SCAN, with a filled level over the conduction edge or within 0.3 eV of it, and half or more of such forms ionised in a larger cell.", "r²SCAN": 3.63, "HSE06": 3.41, "DD-PBE0": 3.45, "HISS": 3.86, "HSE06, relaxed": 3.4}, {"member": "In:Ga:Zn = 5:1:3, cooled at 10 K/ps", "note": "Over 18 of 24 sites, with a standard error of about 0.09. At 4 of those 18 sites it rests on a form that is shallow in r²SCAN, with a filled level over the conduction edge or within 0.3 eV of it, and half or more of such forms ionised in a larger cell.", "r²SCAN": 3.64, "HSE06": 3.43, "DD-PBE0": 3.46, "HISS": 3.9, "HSE06, relaxed": 3.43}], "agreement": {"margin": 0.12, "all methods": {"on_each_member's_sign": {"agree": 2, "disagree": 0}, "on_each_pair's_order": {"agree": 0, "disagree": 0, "too_close_to_tell": 1}}, "HSE06 against r²SCAN": {"on_each_member's_sign": {"agree": 2, "disagree": 0}, "on_each_pair's_order": {"agree": 0, "disagree": 0, "too_close_to_tell": 1}, "mean_difference": -0.215, "mean_absolute_difference_as_percent_of_the_mean_size": 5.9, "mean_absolute_difference_in_changes_between_members_as_percent_of_their_mean_size": null}, "DD-PBE0 against r²SCAN": {"on_each_member's_sign": {"agree": 2, "disagree": 0}, "on_each_pair's_order": {"agree": 0, "disagree": 0, "too_close_to_tell": 1}, "mean_difference": -0.18, "mean_absolute_difference_as_percent_of_the_mean_size": 5.0, "mean_absolute_difference_in_changes_between_members_as_percent_of_their_mean_size": null}, "HISS against r²SCAN": {"on_each_member's_sign": {"agree": 2, "disagree": 0}, "on_each_pair's_order": {"agree": 0, "disagree": 0, "too_close_to_tell": 1}, "mean_difference": 0.245, "mean_absolute_difference_as_percent_of_the_mean_size": 6.7, "mean_absolute_difference_in_changes_between_members_as_percent_of_their_mean_size": null}, "HSE06, relaxed against r²SCAN": {"on_each_member's_sign": {"agree": 2, "disagree": 0}, "on_each_pair's_order": {"agree": 0, "disagree": 0, "too_close_to_tell": 1}, "mean_difference": -0.22, "mean_absolute_difference_as_percent_of_the_mean_size": 6.1, "mean_absolute_difference_in_changes_between_members_as_percent_of_their_mean_size": null}}}, {"quantity": "the mean over sites of the trapped electrons' Kohn–Sham level, where it's the highest filled one, at charge 0, from the conduction edge, in eV", "methods_and_checks": ["Plane-wave PAW DFT, in periodic amorphous cells of about 72 metal atoms that a learned potential quenched and r²SCAN relaxed. r²SCAN found the structures, and the hybrids are single points there. DD-PBE0 has 1/ε∞ of exact exchange, and HISS is a double range-separated hybrid. \"HSE06, relaxed\" is no single point, but has each structure converged again in HSE06. At each charge DFT relaxed starting structures about the site, and for a full shell that stayed there a learned potential proposed more. The lowest form at the site was taken, which needn't be the lowest in the cell. Where hops were searched, it then settled, step by step, into any lower minimum that it reaches with its electrons kept, either over less than 0.2 eV or, if that minimum is no hop away, by a way no higher than its lowest hop. Values are for the settled form unless they say otherwise. A vacancy lies at that O site of the perfect film which is left over when all O are matched to those by the least movement, so it can move while trapped electrons stay on some of the same metals. An ionised one often settles at another site, and its main level then includes that move. Annealing, which wasn't done, would let an ionised one find lower sites and the glass close up further about it, and so raise its levels. A formation energy has the Fermi level at the conduction edge, counts O from ½O₂ and H from ½H₂ at rest, and has Kumagai and Oba's correction for a charge's images. A level (q/q′) is the Fermi level at which those charges tie. Levels are counted from the same method's conduction edge in the perfect cell, with its atoms at rest, so a negative one is in the gap and a positive one in the band. A site that has no such form, as one that traps nothing, has no value. Two sites of a cell that give the same values, as where they lead to one form, count once. The methods share their sites, so they can agree on a difference that is only the sites' scatter, and the margin is only about one standard error of a difference. From each method's conduction edge, 29 levels lay on average 0.57 eV higher in r²SCAN than in the RPA with G₀W₀'s edge, and 0.40 higher in HSE06 (19 and 14% of G₀W₀'s gap). DD-PBE0's and HISS's differed from the RPA's by 2 and 5% of it (root mean squares), though their gaps are 17% wider. In a larger sample r²SCAN's offset from the RPA was about 60% greater in Ga₂O₃ than in In-rich films, and HSE06's 35% (from seven and eight levels), so both probably understate a fall in levels with Ga. Shallow forms may ionise in a larger cell, and are commonest in films with little Ga. We found no measured thermodynamic level or formation energy of this defect in an amorphous film, so those and their trends with composition are unchecked. In crystalline ZnO, each method makes the vacancy deep, with no stable +1 charge, as is observed. Its filled level's depth there was 32% (1.0 eV) less than its absorption peak's energy in HSE06, which misses our bar of 0.8 eV, and 9 to 11% less in DD-PBE0 and HISS. With no bar set, 53 neutral vacancies' filled levels in amorphous InGaZnO₄ were compared with the mean optical depths of states in two sorts of transistor, which were put down to vacancies only by comparison with DFT. On average HSE06's were 17 and 31% too shallow, DD-PBE0's 36 and 13% too deep, and HISS's within 15%. HSE06's gap of amorphous InGaZnO₄ is 21% under measured ones, and DD-PBE0's and HISS's are 8 to 9% over."], "members": [{"member": "In:Ga:Zn = 2:1:3, cooled at 10 K/ps", "note": "Over 27 of 28 sites, with a standard error of about 0.07. It leaves out any site whose level is buried in the valence band in one of these methods, and so may be too shallow. At 7 of those 27 sites it rests on a form that is shallow in r²SCAN, with a filled level over the conduction edge or within 0.3 eV of it, and half or more of such forms ionised in a larger cell.", "r²SCAN": -0.49, "HSE06": -1.04, "DD-PBE0": -1.75, "HISS": -1.51, "HSE06, relaxed": -1.13}, {"member": "In:Ga:Zn = 5:1:3, cooled at 10 K/ps", "note": "Over 18 of 24 sites, with a standard error of about 0.07. It leaves out any site whose level is buried in the valence band in one of these methods, and so may be too shallow. At 4 of those 18 sites it rests on a form that is shallow in r²SCAN, with a filled level over the conduction edge or within 0.3 eV of it, and half or more of such forms ionised in a larger cell.", "r²SCAN": -0.48, "HSE06": -1.02, "DD-PBE0": -1.7, "HISS": -1.5, "HSE06, relaxed": -1.11}], "agreement": {"margin": 0.1, "all methods": {"on_each_member's_sign": {"agree": 2, "disagree": 0}, "on_each_pair's_order": {"agree": 0, "disagree": 0, "too_close_to_tell": 1}}, "HSE06 against r²SCAN": {"on_each_member's_sign": {"agree": 2, "disagree": 0}, "on_each_pair's_order": {"agree": 0, "disagree": 0, "too_close_to_tell": 1}, "mean_difference": -0.545, "mean_absolute_difference_as_percent_of_the_mean_size": 112.4, "mean_absolute_difference_in_changes_between_members_as_percent_of_their_mean_size": null}, "DD-PBE0 against r²SCAN": {"on_each_member's_sign": {"agree": 2, "disagree": 0}, "on_each_pair's_order": {"agree": 0, "disagree": 0, "too_close_to_tell": 1}, "mean_difference": -1.24, "mean_absolute_difference_as_percent_of_the_mean_size": 255.7, "mean_absolute_difference_in_changes_between_members_as_percent_of_their_mean_size": null}, "HISS against r²SCAN": {"on_each_member's_sign": {"agree": 2, "disagree": 0}, "on_each_pair's_order": {"agree": 0, "disagree": 0, "too_close_to_tell": 1}, "mean_difference": -1.02, "mean_absolute_difference_as_percent_of_the_mean_size": 210.3, "mean_absolute_difference_in_changes_between_members_as_percent_of_their_mean_size": null}, "HSE06, relaxed against r²SCAN": {"on_each_member's_sign": {"agree": 2, "disagree": 0}, "on_each_pair's_order": {"agree": 0, "disagree": 0, "too_close_to_tell": 1}, "mean_difference": -0.635, "mean_absolute_difference_as_percent_of_the_mean_size": 130.9, "mean_absolute_difference_in_changes_between_members_as_percent_of_their_mean_size": null}}}, {"quantity": "the mean over sites of the barrier of the lowest hop found at charge +2 (the vacancy moves), in eV", "methods_and_checks": ["Plane-wave PAW DFT, in periodic amorphous cells of about 72 metal atoms that a learned potential quenched and r²SCAN relaxed. r²SCAN found the structures, and the hybrids are single points there. DD-PBE0 has 1/ε∞ of exact exchange, and HISS is a double range-separated hybrid. \"HSE06, relaxed\" is no single point, but has each structure converged again in HSE06. At each charge DFT relaxed starting structures about the site, and for a full shell that stayed there a learned potential proposed more. The lowest form at the site was taken, which needn't be the lowest in the cell. Where hops were searched, it then settled, step by step, into any lower minimum that it reaches with its electrons kept, either over less than 0.2 eV or, if that minimum is no hop away, by a way no higher than its lowest hop. Values are for the settled form unless they say otherwise. A vacancy lies at that O site of the perfect film which is left over when all O are matched to those by the least movement, so it can move while trapped electrons stay on some of the same metals. An ionised one often settles at another site, and its main level then includes that move. Annealing, which wasn't done, would let an ionised one find lower sites and the glass close up further about it, and so raise its levels. A hop moves an O or H by over 1.5 Å to another site, or changes what an H is bonded to. It keeps any trapped electrons at every minimum and saddle on its way, and in r²SCAN has a barrier back of at least 0.15 eV. Its barrier is r²SCAN's highest saddle over the start, with no zero-point energy or correction for images. Where it has several, those within 0.1 eV of that one were tested too, and some lower ones, as where its prefactor is large. Its rate adds the waiting time over any of them that lengthens the wait by a quarter or more in some method. An untested one may still be the slowest. A rate is along that one way, and counts no time in any minimum but the start. A hop's end may fall further. A single hop may be undone, so these aren't the activation energies of diffusion. A hop is a site's lowest of its sort in r²SCAN, even where the defect would sooner ionise. A site has no value where none of that sort was converged, and may have none where its search suggests a lower one, so those that have one needn't be typical. Nor has it one in a method in which the hop is shallow, with a filled level at its start or a counted saddle over the conduction edge or within 0.3 eV of it. Two sites of a cell that give the same values, as where they lead to one form, count once. The methods share their sites, so they can agree on a difference that is only the sites' scatter, and the margin is only about one standard error of a difference. Against the RPA at the same structures, 36 barriers of defects with H were on average 12% lower in r²SCAN, and 7 to 8% in HSE06 and DD-PBE0, while HISS's scattered by 12%. For 24 of bare vacancies, the root mean square difference was 5% in HSE06 and DD-PBE0, 10% in r²SCAN and 14% in HISS. Converged again in cells eight times as large, in r²SCAN at the lower cutoff, 61 barriers moved by 0.10 eV (root mean square; 12% of their mean), and most where the defect rearranges the film widely. Nine more had saddles whose filled level lay over r²SCAN's conduction edge or within 0.3 eV of it, and at least four of those ionised. Even with their electrons kept at the defect, the nine fell by 25% on average (17% in HSE06 at those structures), and two by over 75%. We found no measured barrier or rate that is known to be this defect's, so these values are unchecked. Models of films' anneals and transistors' drift that were built on like calculations have missed their tests against measurements."], "members": [{"member": "In:Ga:Zn = 2:1:3, cooled at 10 K/ps", "note": "Over 27 of 28 sites, with a standard error of about 0.06.", "r²SCAN": 0.54, "HSE06": 0.57, "DD-PBE0": 0.57, "HISS": 0.61, "HSE06, relaxed": 0.57}, {"member": "In:Ga:Zn = 5:1:3, cooled at 10 K/ps", "note": "Over 21 of 24 sites, with a standard error of about 0.08.", "r²SCAN": 0.68, "HSE06": 0.7, "DD-PBE0": 0.7, "HISS": 0.72, "HSE06, relaxed": 0.7}], "agreement": {"margin": 0.11, "all methods": {"on_each_member's_sign": {"agree": 2, "disagree": 0}, "on_each_pair's_order": {"agree": 0, "disagree": 0, "too_close_to_tell": 1}}, "HSE06 against r²SCAN": {"on_each_member's_sign": {"agree": 2, "disagree": 0}, "on_each_pair's_order": {"agree": 1, "disagree": 0}, "mean_difference": 0.025, "mean_absolute_difference_as_percent_of_the_mean_size": 4.1, "mean_absolute_difference_in_changes_between_members_as_percent_of_their_mean_size": 7.1}, "DD-PBE0 against r²SCAN": {"on_each_member's_sign": {"agree": 2, "disagree": 0}, "on_each_pair's_order": {"agree": 1, "disagree": 0}, "mean_difference": 0.025, "mean_absolute_difference_as_percent_of_the_mean_size": 4.1, "mean_absolute_difference_in_changes_between_members_as_percent_of_their_mean_size": 7.1}, "HISS against r²SCAN": {"on_each_member's_sign": {"agree": 2, "disagree": 0}, "on_each_pair's_order": {"agree": 0, "disagree": 0, "too_close_to_tell": 1}, "mean_difference": 0.055, "mean_absolute_difference_as_percent_of_the_mean_size": 9.0, "mean_absolute_difference_in_changes_between_members_as_percent_of_their_mean_size": 21.4}, "HSE06, relaxed against r²SCAN": {"on_each_member's_sign": {"agree": 2, "disagree": 0}, "on_each_pair's_order": {"agree": 1, "disagree": 0}, "mean_difference": 0.025, "mean_absolute_difference_as_percent_of_the_mean_size": 4.1, "mean_absolute_difference_in_changes_between_members_as_percent_of_their_mean_size": 7.1}}}, {"quantity": "the mean over sites of log10 of the rate per second of the lowest hop found at charge +2 (the vacancy moves), at 400 °C", "methods_and_checks": ["Plane-wave PAW DFT, in periodic amorphous cells of about 72 metal atoms that a learned potential quenched and r²SCAN relaxed. r²SCAN found the structures, and the hybrids are single points there. DD-PBE0 has 1/ε∞ of exact exchange, and HISS is a double range-separated hybrid. \"HSE06, relaxed\" is no single point, but has each structure converged again in HSE06. At each charge DFT relaxed starting structures about the site, and for a full shell that stayed there a learned potential proposed more. The lowest form at the site was taken, which needn't be the lowest in the cell. Where hops were searched, it then settled, step by step, into any lower minimum that it reaches with its electrons kept, either over less than 0.2 eV or, if that minimum is no hop away, by a way no higher than its lowest hop. Values are for the settled form unless they say otherwise. A vacancy lies at that O site of the perfect film which is left over when all O are matched to those by the least movement, so it can move while trapped electrons stay on some of the same metals. An ionised one often settles at another site, and its main level then includes that move. Annealing, which wasn't done, would let an ionised one find lower sites and the glass close up further about it, and so raise its levels. A hop moves an O or H by over 1.5 Å to another site, or changes what an H is bonded to. It keeps any trapped electrons at every minimum and saddle on its way, and in r²SCAN has a barrier back of at least 0.15 eV. Its barrier is r²SCAN's highest saddle over the start, with no zero-point energy or correction for images. Where it has several, those within 0.1 eV of that one were tested too, and some lower ones, as where its prefactor is large. Its rate adds the waiting time over any of them that lengthens the wait by a quarter or more in some method. An untested one may still be the slowest. A rate is along that one way, and counts no time in any minimum but the start. A hop's end may fall further. A single hop may be undone, so these aren't the activation energies of diffusion. A hop is a site's lowest of its sort in r²SCAN, even where the defect would sooner ionise. A site has no value where none of that sort was converged, and may have none where its search suggests a lower one, so those that have one needn't be typical. Nor has it one in a method in which the hop is shallow, with a filled level at its start or a counted saddle over the conduction edge or within 0.3 eV of it. Rates are from harmonic transition-state theory with quantum modes and no thermal expansion, times Skodje and Truhlar's tunnelling factor for a parabolic barrier. A prefactor is one saddle's rate divided by exp(−barrier/kT), so it includes the zero-point energy, which the barrier leaves out. Every method's rate has r²SCAN's prefactor, in which any other mode within 15 cm⁻¹ of zero counts as 15. Two sites of a cell that give the same values, as where they lead to one form, count once. The methods share their sites, so they can agree on a difference that is only the sites' scatter, and the margin is only about one standard error of a difference. Against the RPA at the same structures, 36 barriers of defects with H were on average 12% lower in r²SCAN, and 7 to 8% in HSE06 and DD-PBE0, while HISS's scattered by 12%. For 24 of bare vacancies, the root mean square difference was 5% in HSE06 and DD-PBE0, 10% in r²SCAN and 14% in HISS. Converged again in cells eight times as large, in r²SCAN at the lower cutoff, 61 barriers moved by 0.10 eV (root mean square; 12% of their mean), and most where the defect rearranges the film widely. Nine more had saddles whose filled level lay over r²SCAN's conduction edge or within 0.3 eV of it, and at least four of those ionised. Even with their electrons kept at the defect, the nine fell by 25% on average (17% in HSE06 at those structures), and two by over 75%. We found no measured barrier or rate that is known to be this defect's, so these values are unchecked. Models of films' anneals and transistors' drift that were built on like calculations have missed their tests against measurements."], "members": [{"member": "In:Ga:Zn = 2:1:3, cooled at 10 K/ps", "note": "Over 27 of 28 sites, with a standard error of about 0.41. At 1 of the 28 sites the hop is too fast for the theory in some method, and the mean takes its formula's rate all the same, up to kT/h.", "r²SCAN": 8.7, "HSE06": 8.5, "DD-PBE0": 8.4, "HISS": 8.2, "HSE06, relaxed": 8.4}, {"member": "In:Ga:Zn = 5:1:3, cooled at 10 K/ps", "note": "Over 21 of 24 sites, with a standard error of about 0.53.", "r²SCAN": 7.7, "HSE06": 7.5, "DD-PBE0": 7.5, "HISS": 7.4, "HSE06, relaxed": 7.5}], "agreement": {"margin": 0.75, "all methods": {"on_each_member's_sign": {"agree": 2, "disagree": 0}, "on_each_pair's_order": {"agree": 1, "disagree": 0}}, "HSE06 against r²SCAN": {"on_each_member's_sign": {"agree": 2, "disagree": 0}, "on_each_pair's_order": {"agree": 1, "disagree": 0}, "mean_difference": -0.2, "mean_absolute_difference_as_percent_of_the_mean_size": 2.4, "mean_absolute_difference_in_changes_between_members_as_percent_of_their_mean_size": 0.0}, "DD-PBE0 against r²SCAN": {"on_each_member's_sign": {"agree": 2, "disagree": 0}, "on_each_pair's_order": {"agree": 1, "disagree": 0}, "mean_difference": -0.25, "mean_absolute_difference_as_percent_of_the_mean_size": 3.0, "mean_absolute_difference_in_changes_between_members_as_percent_of_their_mean_size": 10.0}, "HISS against r²SCAN": {"on_each_member's_sign": {"agree": 2, "disagree": 0}, "on_each_pair's_order": {"agree": 1, "disagree": 0}, "mean_difference": -0.4, "mean_absolute_difference_as_percent_of_the_mean_size": 4.9, "mean_absolute_difference_in_changes_between_members_as_percent_of_their_mean_size": 20.0}, "HSE06, relaxed against r²SCAN": {"on_each_member's_sign": {"agree": 2, "disagree": 0}, "on_each_pair's_order": {"agree": 1, "disagree": 0}, "mean_difference": -0.25, "mean_absolute_difference_as_percent_of_the_mean_size": 3.0, "mean_absolute_difference_in_changes_between_members_as_percent_of_their_mean_size": 10.0}}}, {"quantity": "the mean over sites of the barrier of the lowest hop found at charge 0 (the vacancy moves), in eV", "methods_and_checks": ["Plane-wave PAW DFT, in periodic amorphous cells of about 72 metal atoms that a learned potential quenched and r²SCAN relaxed. r²SCAN found the structures, and the hybrids are single points there. DD-PBE0 has 1/ε∞ of exact exchange, and HISS is a double range-separated hybrid. \"HSE06, relaxed\" is no single point, but has each structure converged again in HSE06. At each charge DFT relaxed starting structures about the site, and for a full shell that stayed there a learned potential proposed more. The lowest form at the site was taken, which needn't be the lowest in the cell. Where hops were searched, it then settled, step by step, into any lower minimum that it reaches with its electrons kept, either over less than 0.2 eV or, if that minimum is no hop away, by a way no higher than its lowest hop. Values are for the settled form unless they say otherwise. A vacancy lies at that O site of the perfect film which is left over when all O are matched to those by the least movement, so it can move while trapped electrons stay on some of the same metals. An ionised one often settles at another site, and its main level then includes that move. Annealing, which wasn't done, would let an ionised one find lower sites and the glass close up further about it, and so raise its levels. A hop moves an O or H by over 1.5 Å to another site, or changes what an H is bonded to. It keeps any trapped electrons at every minimum and saddle on its way, and in r²SCAN has a barrier back of at least 0.15 eV. Its barrier is r²SCAN's highest saddle over the start, with no zero-point energy or correction for images. Where it has several, those within 0.1 eV of that one were tested too, and some lower ones, as where its prefactor is large. Its rate adds the waiting time over any of them that lengthens the wait by a quarter or more in some method. An untested one may still be the slowest. A rate is along that one way, and counts no time in any minimum but the start. A hop's end may fall further. A single hop may be undone, so these aren't the activation energies of diffusion. A hop is a site's lowest of its sort in r²SCAN, even where the defect would sooner ionise. A site has no value where none of that sort was converged, and may have none where its search suggests a lower one, so those that have one needn't be typical. Nor has it one in a method in which the hop is shallow, with a filled level at its start or a counted saddle over the conduction edge or within 0.3 eV of it. Two sites of a cell that give the same values, as where they lead to one form, count once. The methods share their sites, so they can agree on a difference that is only the sites' scatter, and the margin is only about one standard error of a difference. Against the RPA at the same structures, 36 barriers of defects with H were on average 12% lower in r²SCAN, and 7 to 8% in HSE06 and DD-PBE0, while HISS's scattered by 12%. For 24 of bare vacancies, the root mean square difference was 5% in HSE06 and DD-PBE0, 10% in r²SCAN and 14% in HISS. Converged again in cells eight times as large, in r²SCAN at the lower cutoff, 61 barriers moved by 0.10 eV (root mean square; 12% of their mean), and most where the defect rearranges the film widely. Nine more had saddles whose filled level lay over r²SCAN's conduction edge or within 0.3 eV of it, and at least four of those ionised. Even with their electrons kept at the defect, the nine fell by 25% on average (17% in HSE06 at those structures), and two by over 75%. We found no measured barrier or rate that is known to be this defect's, so these values are unchecked. Models of films' anneals and transistors' drift that were built on like calculations have missed their tests against measurements."], "members": [{"member": "In:Ga:Zn = 2:1:3, cooled at 10 K/ps", "note": "Over 16 of 28 sites, with a standard error of about 0.15. In r²SCAN the defect would probably ionise first at 15 of them, and the hop is shallow at 12 of them, where a larger cell would probably lower its barrier.", "DD-PBE0": 1.6}, {"member": "In:Ga:Zn = 5:1:3, cooled at 10 K/ps", "note": "Over 15 of 24 sites, with a standard error of about 0.12. In r²SCAN the defect would probably ionise first at 14 of them, and the hop is shallow at 14 of them, where a larger cell would probably lower its barrier.", "DD-PBE0": 1.8}]}, {"quantity": "the mean over sites of log10 of the rate per second of the lowest hop found at charge 0 (the vacancy moves), at 400 °C", "methods_and_checks": ["Plane-wave PAW DFT, in periodic amorphous cells of about 72 metal atoms that a learned potential quenched and r²SCAN relaxed. r²SCAN found the structures, and the hybrids are single points there. DD-PBE0 has 1/ε∞ of exact exchange, and HISS is a double range-separated hybrid. \"HSE06, relaxed\" is no single point, but has each structure converged again in HSE06. At each charge DFT relaxed starting structures about the site, and for a full shell that stayed there a learned potential proposed more. The lowest form at the site was taken, which needn't be the lowest in the cell. Where hops were searched, it then settled, step by step, into any lower minimum that it reaches with its electrons kept, either over less than 0.2 eV or, if that minimum is no hop away, by a way no higher than its lowest hop. Values are for the settled form unless they say otherwise. A vacancy lies at that O site of the perfect film which is left over when all O are matched to those by the least movement, so it can move while trapped electrons stay on some of the same metals. An ionised one often settles at another site, and its main level then includes that move. Annealing, which wasn't done, would let an ionised one find lower sites and the glass close up further about it, and so raise its levels. A hop moves an O or H by over 1.5 Å to another site, or changes what an H is bonded to. It keeps any trapped electrons at every minimum and saddle on its way, and in r²SCAN has a barrier back of at least 0.15 eV. Its barrier is r²SCAN's highest saddle over the start, with no zero-point energy or correction for images. Where it has several, those within 0.1 eV of that one were tested too, and some lower ones, as where its prefactor is large. Its rate adds the waiting time over any of them that lengthens the wait by a quarter or more in some method. An untested one may still be the slowest. A rate is along that one way, and counts no time in any minimum but the start. A hop's end may fall further. A single hop may be undone, so these aren't the activation energies of diffusion. A hop is a site's lowest of its sort in r²SCAN, even where the defect would sooner ionise. A site has no value where none of that sort was converged, and may have none where its search suggests a lower one, so those that have one needn't be typical. Nor has it one in a method in which the hop is shallow, with a filled level at its start or a counted saddle over the conduction edge or within 0.3 eV of it. Rates are from harmonic transition-state theory with quantum modes and no thermal expansion, times Skodje and Truhlar's tunnelling factor for a parabolic barrier. A prefactor is one saddle's rate divided by exp(−barrier/kT), so it includes the zero-point energy, which the barrier leaves out. Every method's rate has r²SCAN's prefactor, in which any other mode within 15 cm⁻¹ of zero counts as 15. Two sites of a cell that give the same values, as where they lead to one form, count once. The methods share their sites, so they can agree on a difference that is only the sites' scatter, and the margin is only about one standard error of a difference. Against the RPA at the same structures, 36 barriers of defects with H were on average 12% lower in r²SCAN, and 7 to 8% in HSE06 and DD-PBE0, while HISS's scattered by 12%. For 24 of bare vacancies, the root mean square difference was 5% in HSE06 and DD-PBE0, 10% in r²SCAN and 14% in HISS. Converged again in cells eight times as large, in r²SCAN at the lower cutoff, 61 barriers moved by 0.10 eV (root mean square; 12% of their mean), and most where the defect rearranges the film widely. Nine more had saddles whose filled level lay over r²SCAN's conduction edge or within 0.3 eV of it, and at least four of those ionised. Even with their electrons kept at the defect, the nine fell by 25% on average (17% in HSE06 at those structures), and two by over 75%. We found no measured barrier or rate that is known to be this defect's, so these values are unchecked. Models of films' anneals and transistors' drift that were built on like calculations have missed their tests against measurements."], "members": [{"member": "In:Ga:Zn = 2:1:3, cooled at 10 K/ps", "note": "Over 16 of 28 sites, with a standard error of about 1.07. In r²SCAN the defect would probably ionise first at 15 of them, and the hop is shallow at 12 of them, where a larger cell would probably lower its barrier.", "DD-PBE0": 1.7}, {"member": "In:Ga:Zn = 5:1:3, cooled at 10 K/ps", "note": "Over 15 of 24 sites, with a standard error of about 0.88. In r²SCAN the defect would probably ionise first at 14 of them, and the hop is shallow at 14 of them, where a larger cell would probably lower its barrier.", "DD-PBE0": 0.4}]}]}